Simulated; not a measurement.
{"formula": "NbBr5", "space_group": "P-1", "property": "the band gap in LAK, TASK, mTASK or HLE17, semilocal stand-ins for a hybrid", "method": {"name": "a meta-GGA made for gaps, starting from the crystal as relaxed in r²SCAN+rVV10", "program": "VASP 6.6.1", "settings": {"functional": "LAK"}, "run_in": "LAK", "in_general": "Each meta-GGA is self-consistent on the ground state's structure and magnetic order, without spin–orbit coupling. In our tests against measured gaps, mean errors for s–p semiconductors and wide-gap insulators were: TASK +0.1 and −0.5 eV, mTASK +0.4 and +0.5, LAK −0.2 and −2.4, HLE17 −0.3 and −1.7, and r²SCAN −0.6 and −2.5. All were low for oxides with empty d shells, and TASK averaged −0.7 in oxides and fluorides. VASP gives the levels, and our own scripts find the band edges. Any check in GPAW calls Libxc through a wrapper of our own for LAK and HLE17, and makes some of its PAW files afresh."}, "values": {"band_gap_in_LAK_in_eV": 1.84, "excess_of_the_least_direct_gap_over_the_band_gap_in_LAK_in_eV": 0.08}, "structure": {"cell": {"a": 6.485, "b": 7.067, "c": 9.614, "alpha": 108.93, "beta": 90.89, "gamma": 116.15}, "sites": [["Nb", "2i", 0.1073, 0.2225, 0.2236], ["Br", "2i", 0.0763, 0.8139, 0.5621], ["Br", "2i", 0.1236, 0.6156, 0.8516], ["Br", "2i", 0.2479, 0.1873, 0.9547], ["Br", "2i", 0.3105, 0.0051, 0.2484], ["Br", "2i", 0.4559, 0.5861, 0.3348]], "relaxed_in": "r²SCAN+rVV10", "starting_structure": "a measured one from the Crystallography Open Database"}, "notes_on_the_results": {"notes": ["Band gap in LAK, by VASP, on the structure that r²SCAN+rVV10 gave: 1.84 eV, indirect, from a point near k = (0.14, −0.15, 0.04) to a point near k = (0.28, 0.2, −0.35). The least direct gap is 1.92 eV, at a point near k = (−0.19, 0.15, 0.01). Here k is in the reciprocal axes of the conventional cell.", "Band gap in r²SCAN+rVV10 itself, by our DFT code in the ground state: 1.75 eV, indirect, from a point near k = (0.14, −0.15, 0.04) to a point near k = (0.28, 0.19, −0.35)."]}, "run_times": {"this_calculation": ["VASP, LAK ground state and band-edge search (12 atoms, 32 k-points): 6.3 min on 16 vCPUs (AMD EPYC)."]}}